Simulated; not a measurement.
{"formula": "Ag4PbCl6", "space_group": "Cm", "property": "band gap", "method": {"name": "HSE06, without phonons or spin–orbit coupling, but for the values that name the coupling", "program": "dft", "known_error": "In our tests on ten halides of Tl or Pb, HSE06 without spin–orbit coupling missed the measured gap by 0.3 eV on average, either way."}, "notes": ["The change that spin–orbit coupling makes to the gap is from HSE06 made self-consistent with it.", "In our tests on five halides of Tl or Pb, HSE06's gap with the coupling was 0.4 to 1.0 eV narrower than the measured one.", "Coordinates of k are in the reciprocal axes of the conventional cell."], "caution": "The crystal's structure or ground state is in some doubt; see the notes after the results.", "values": {"band_gap_eV": 2.79, "gap_type": "direct", "valence_top_at": "zone-boundary point k = (0, 0, 0.5)", "conduction_bottom_at": "zone-boundary point k = (0, 0, 0.5)", "least_direct_gap_eV": 2.79, "band_gap_with_spin_orbit_eV": 2.53, "gap_type_with_spin_orbit": "indirect, but nearly direct", "least_direct_gap_with_spin_orbit_eV": 2.54}, "structure": {"cell": {"a": 7.069, "b": 7.056, "c": 10.843, "beta": 109.41}, "sites": [["Ag", "2a", 0, 0, 0], ["Ag", "2a", 0.4462, 0, 0.9728], ["Ag", "4b", 0.3041, 0.2202, 0.6604], ["Pb", "2a", 0.6474, 0, 0.3111], ["Cl", "2a", 0.6057, 0, 0.7975], ["Cl", "2a", 1.068, 0, 0.7743], ["Cl", "4b", -0.0153, 0.2547, 0.4609], ["Cl", "4b", 0.3283, 0.2482, 0.117]], "relaxed_in": "r²SCAN+rVV10", "starting_structure": "a calculated one from the Alexandria database"}, "ground_state": {"method": "r²SCAN+rVV10", "program": "dft", "energy_above_hull_meV_per_atom": 67, "band_gap_eV": 1.93, "band_gap_with_spin_orbit_eV": 1.68, "magnetic_order": "none"}, "notes_on_the_results": {"notes": ["The remaining notes are on the crystal's structure and ground state.", "The crystal's relaxation moved far from the starting structure."]}, "run_times": {"this_property": ["HSE06 single point with band energies, 2 runs (11 atoms, bands at 3 k-points): 23 s (18 k-points) and 55 s (48 k-points) on 16 vCPUs (Intel Xeon).", "HSE06+SOC single point with band energies (11 atoms, 18 k-points, bands at 3 k-points): 3.4 min on 16 vCPUs (Intel Xeon).", "Together these used 75 vCPU-minutes."]}}